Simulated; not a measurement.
{"formula": "CaPd2Ag4", "space_group": "I4/mmm", "property": "Bader charges", "method": {"name": "r²SCAN, with Bader's analysis of the density", "program": "our DFT code", "known_error": "In our tests on over 100 crystals, our DFT code's and VASP's mean charges of an element differed by 0.01 e in the median, and by about 0.3 e at most, in perchlorates, where our DFT code's match a calculation with all the electrons."}, "notes": ["A Bader charge is not an oxidation state: in a salt it's usually smaller, and in an alloy it also counts how the atoms share the space.", "Our own script averages the atoms' charges, and gives any maximum of the density on a bond between two like atoms of a non-metal or metalloid to those atoms.", "Electrons between the atoms, as in an electride, count as an atom's unless the density has a maximum there."], "values": {"mean_charges_e": {"Ca": 1.44, "Pd": -0.32, "Ag": -0.2}, "mean_basin_volumes_Å3": {"Ca": 13.7, "Pd": 18.6, "Ag": 19.6}}, "structure": {"cell": {"a": 6.912, "c": 5.42}, "sites": [["Ca", "2a", 0, 0, 0], ["Pd", "4d", 0, 0.5, 0.25], ["Ag", "8h", 0.301, 0.301, 0]], "relaxed_in": "r²SCAN", "starting_structure": "a calculated one from the Alexandria database"}, "ground_state": {"method": "r²SCAN", "program": "our DFT code", "energy_above_hull_meV_per_atom": 71, "magnetic_order": "none"}, "run_times": {"this_property": ["Our DFT code, r²SCAN single point with Bader charges (7 atoms, 9×9×9 k-mesh): 18 s on 4 vCPUs (AMD EPYC)."]}}